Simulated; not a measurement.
{"formula": "HI3O8", "space_group": "P2_1/c", "property": "electric field gradients and quadrupole couplings", "method": {"name": "r²SCAN+rVV10", "program": "dft", "known_error": "In our tests on 74 crystals, 83 quadrupole couplings of various elements lay typically 10% from the measured ones, and within 25% four times in five, though small ones can be far off."}, "notes": ["The gradients are for atoms at rest. Vzz is the tensor's principal value of largest size. A coupling is the size of eQVzz/h, for the isotope's tabulated quadrupole moment Q (Stone, IAEA, INDC(NDS)-0833, 2021). A site's number counts its element's sites in the structure's order.", "Spin–orbit coupling is left out, which can move the gradients at and beside I. In our tests it moved some heavy elements' by next to nothing, and Bi's in Bi₂Se₃ by over half.", "Our tests had no ²H. Where water or a CH₃, NH₃ or NH₄ group turns, a measured coupling is an average, and can be far smaller.", "The remaining notes are on the crystal's structure and ground state.", "The gap in r²SCAN+rVV10 is typically 20 to 30% too narrow, by our tests."], "caution": "Some of these results are doubtful; see the notes after them.", "values": {"sites": {"H": {"Vzz_1e21_V_per_m2": 2.85, "asymmetry": 0.12, "isotope": "2H", "quadrupole_coupling_size_MHz": 0.197, "highest_NQR_line_MHz": 0.154}, "I1": {"Vzz_1e21_V_per_m2": -56.1, "asymmetry": 0.49, "Vzz_axis": "at 48° to its shortest bond (to O)", "isotope": "127I", "quadrupole_coupling_size_MHz": 933, "highest_NQR_line_MHz": 268}, "I2": {"Vzz_1e21_V_per_m2": -57.5, "asymmetry": 0.46, "Vzz_axis": "at 45° to its shortest bond (to O)", "isotope": "127I", "quadrupole_coupling_size_MHz": 956, "highest_NQR_line_MHz": 276}, "I3": {"Vzz_1e21_V_per_m2": -56.0, "asymmetry": 0.25, "Vzz_axis": "at 46° to its shortest bond (to O)", "isotope": "127I", "quadrupole_coupling_size_MHz": 931, "highest_NQR_line_MHz": 276}, "O1": {"Vzz_1e21_V_per_m2": 14.1, "asymmetry": 0.07, "isotope": "17O", "quadrupole_coupling_size_MHz": 8.75, "highest_NQR_line_MHz": 2.62}, "O2": {"Vzz_1e21_V_per_m2": 14.1, "asymmetry": 0.83, "isotope": "17O", "quadrupole_coupling_size_MHz": 8.73, "highest_NQR_line_MHz": 2.37}, "O3": {"Vzz_1e21_V_per_m2": 14.5, "asymmetry": 0.45, "isotope": "17O", "quadrupole_coupling_size_MHz": 8.98, "highest_NQR_line_MHz": 2.6}, "O4": {"Vzz_1e21_V_per_m2": 15.1, "asymmetry": 0.32, "isotope": "17O", "quadrupole_coupling_size_MHz": 9.37, "highest_NQR_line_MHz": 2.76}, "O5": {"Vzz_1e21_V_per_m2": 15.1, "asymmetry": 0.21, "isotope": "17O", "quadrupole_coupling_size_MHz": 9.37, "highest_NQR_line_MHz": 2.79}, "O6": {"Vzz_1e21_V_per_m2": 15.5, "asymmetry": 0.4, "isotope": "17O", "quadrupole_coupling_size_MHz": 9.61, "highest_NQR_line_MHz": 2.8}, "O7": {"Vzz_1e21_V_per_m2": -12.9, "asymmetry": 0.93, "isotope": "17O", "quadrupole_coupling_size_MHz": 7.98, "highest_NQR_line_MHz": 2.13}, "O8": {"Vzz_1e21_V_per_m2": 15.5, "asymmetry": 0.19, "isotope": "17O", "quadrupole_coupling_size_MHz": 9.6, "highest_NQR_line_MHz": 2.86}}}, "structure": {"cell": {"a": 7.508, "b": 7.574, "c": 13.482, "beta": 123.33}, "sites": [["H", "4e", 0.2206, 0.0474, 0.1331], ["I", "4e", 0.1446, 0.7223, 0.9064], ["I", "4e", 0.2378, 0.2302, 0.8983], ["I", "4e", 0.4389, 0.0519, 0.6902], ["O", "4e", 0.0402, 0.5689, 0.4139], ["O", "4e", 0.0567, 0.7465, 0.7394], ["O", "4e", 0.166, 0.1742, 0.4949], ["O", "4e", 0.2488, 0.1155, 0.7267], ["O", "4e", 0.3078, 0.0592, 0.365], ["O", "4e", 0.3202, 0.6591, 0.1231], ["O", "4e", 0.3724, 0.0476, 0.1564], ["O", "4e", 0.4031, 0.6968, 0.4458]], "relaxed_in": "r²SCAN+rVV10", "starting_structure": "a measured one from the Crystallography Open Database"}, "ground_state": {"method": "r²SCAN+rVV10", "program": "dft", "energy_above_hull_meV_per_atom": 0, "magnetic_order": "none"}, "notes_on_the_results": {"notes": ["By Löwdin's projections, I1's p orbital along the axis of Vzz holds 1.09 electrons, and the two across it 0.85 each on average; I2's p orbital along the axis of Vzz holds 1.08 electrons, and the two across it 0.84 each on average; I3's p orbital along the axis of Vzz holds 1.11 electrons, and the two across it 0.84 each on average. These counts move charge from anions to cations, so they compare only between sites with like neighbours, and to about 0.03 electron. In our tests such counts followed large changes of a gradient, but not always those of about 10%.", "Where the asymmetry is near 1, Vzz's sign and axis say little."]}, "run_times": {"this_property": ["r²SCAN+rVV10 single point with electric field gradients (48 atoms, 75 k-points): 37 s on 16 vCPUs (AMD EPYC).", "r²SCAN+rVV10 single point (48 atoms, 75 k-points): 61 s on 16 vCPUs (AMD EPYC).", "Together these used 26 vCPU-minutes."]}}